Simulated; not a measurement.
{"formula": "La3NiInS7", "space_group": "P6_3", "property": "electric field gradients and quadrupole couplings", "method": {"name": "r²SCAN", "program": "our DFT code", "known_error": "In our tests on 74 crystals, none a known magnet or with a U, 83 quadrupole couplings lay typically 10% from the measured ones, but small ones can be far off, and in four salts with nearly degenerate d orbitals Fe's Mössbauer splittings were mostly 1.6 to 3 times too large."}, "notes": ["The gradients are for atoms at rest. Vzz is the tensor's principal value of largest size. A coupling is the size of eQVzz/h, for the isotope's tabulated quadrupole moment Q (Stone, IAEA, INDC(NDS)-0833, 2021). A site's number counts its element's sites in the structure's order.", "Spin–orbit coupling is left out, which can move the gradients at and beside In. In our tests it moved some heavy elements' by next to nothing, and Bi's in Bi₂Se₃ by over half.", "The gradient at Ni is less sure than the known error says. In our repeats of gradients over 0.3 × 10²¹ V/m² that passed our other checks, our DFT code's and VASP's sizes differed by over a quarter at 17 of 48 sites of Ni and 12 of 44 of Ir, against 4% of all others.", "The gradients are those of the magnetic state, whose order, uneven filling of the orbitals or slight distortion can give a site a gradient or an asymmetry that the structure's symmetry forbids. Where it makes a site's atoms differ, the largest is given. An NQR line leaves out the hyperfine field of that order, which would split it.", "The remaining notes are on the crystal's structure and ground state.", "r²SCAN can choose the wrong magnetic order, or give one to a crystal that really has none."], "caution": "The crystal's structure or ground state is in some doubt; see the notes after the results.", "structure": {"cell": {"a": 10.114, "c": 6.388}, "sites": [["La", "6c", 0.1537, 0.3733, 0], ["Ni", "2a", 0, 0, 0.325], ["In", "2b", "1/3", "2/3", 0.4295], ["S", "2b", "1/3", "2/3", 0.8059], ["S", "6c", 0.0811, 0.5646, 0.2645], ["S", "6c", 0.0937, 0.2202, 0.5872]], "relaxed_in": "r²SCAN", "starting_structure": "a measured one from the Crystallography Open Database"}, "values": {"sites": {"La": {"Vzz_1e21_V_per_m2": -10.8, "asymmetry": 0.74, "isotope": "139La", "quadrupole_coupling_size_MHz": 53.8, "highest_NQR_line_MHz": 10.9}, "Ni": {"Vzz_1e21_V_per_m2": 1.11, "asymmetry": 0.0, "isotope": "61Ni", "quadrupole_coupling_size_MHz": 4.36, "highest_NQR_line_MHz": 2.18}, "In": {"Vzz_1e21_V_per_m2": -2.33, "asymmetry": 0.0, "Vzz_axis": "along c (towards a neighbouring S)", "isotope": "115In", "quadrupole_coupling_size_MHz": 43.5, "highest_NQR_line_MHz": 7.25}, "S1": {"Vzz_1e21_V_per_m2": 8.53, "asymmetry": 0.0, "isotope": "33S", "quadrupole_coupling_size_MHz": 14.3, "highest_NQR_line_MHz": 7.16}, "S2": {"Vzz_1e21_V_per_m2": 7.01, "asymmetry": 0.17, "isotope": "33S", "quadrupole_coupling_size_MHz": 11.8, "highest_NQR_line_MHz": 5.91}, "S3": {"Vzz_1e21_V_per_m2": -4.97, "asymmetry": 0.05, "isotope": "33S", "quadrupole_coupling_size_MHz": 8.34, "highest_NQR_line_MHz": 4.17}}}, "ground_state": {"method": "r²SCAN", "program": "our DFT code", "energy_above_hull_meV_per_atom": 8, "magnetic_order": "antiferromagnetic"}, "notes_on_the_results": {"notes": ["By Löwdin's projections, In's p orbital along the axis of Vzz holds 0.55 electrons, and the two across it 0.53 each on average. These counts move charge from anions to cations, so they compare only between sites with like neighbours, and to about 0.03 electron. In our tests an imbalance of under 0.2 electron followed the gradient poorly.", "The remaining notes are on the crystal's structure and ground state.", "Without a U, the gap in r²SCAN of a compound with moments on an open d shell can be several times too narrow."]}, "run_times": {"this_property": ["Our DFT code, r²SCAN single point with electric field gradients (24 atoms, 96 k-points, spin-polarised): 53 s on 16 vCPUs (AMD EPYC).", "Our DFT code, r²SCAN single point (24 atoms, 96 k-points, spin-polarised): 77 s on 16 vCPUs (AMD EPYC).", "Together these used 35 vCPU-minutes."]}}